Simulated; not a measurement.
{"formula": "Sc3Ni2Cu", "space_group": "P4/mmm", "property": "relaxed structure and formation energy", "method": {"name": "r²SCAN", "program": "dft", "known_error": "On alloys and other crystals with few anions or none in our tests, it missed measured formation enthalpies by 0.05 eV per atom and volumes by 1.5% on average. Its competing phases and elements may have used one too. Put on one zero, their energies agreed within 0.13 meV per atom in nine of ten, but about one magnetic run in fifty ended in another state."}, "notes": ["A learned potential took the relaxation's first steps, and DFT finished it. No distortion of lower symmetry was looked for, except any that an order of spins or orbitals brings, so the crystal may be unstable against one.", "The hull is built from a list of measured and predicted phases of these elements, in the same method. Most of those were relaxed by a learned potential and then loosely by DFT, which in a few left the potential's cell as it was.", "In our tests the cohesive energies of 22 transition metals missed by 0.4 eV per atom on average, and a compound carries its elements' errors in proportion.", "The states at the Fermi level are averaged over about 0.1 eV.", "A label such as Sc1 counts that element's sites, in the structure's order.", "The formation energy is relative to hcp Sc (ferromagnetic in r²SCAN, unlike the real metal; the moments lower that metal by about 40 meV per Sc atom), ferromagnetic fcc Ni and fcc Cu.", "Our list of phases has no other structure of this formula, so none was compared."], "structure": {"cell": {"a": 3.168, "c": 9.579}, "sites": [["Sc", "1a", 0, 0, 0], ["Sc", "2g", 0, 0, 0.3254], ["Ni", "2h", 0.5, 0.5, 0.1625], ["Cu", "1d", 0.5, 0.5, 0.5]], "relaxed_in": "r²SCAN", "before_relaxation": {"source": "a calculated one from the Alexandria database", "space_group": "P4/mmm", "cell": {"a": 3.2, "c": 9.599}, "sites": [["Sc", "1a", 0, 0, 0], ["Sc", "2g", 0, 0, 0.3266], ["Ni", "2h", 0.5, 0.5, 0.1631], ["Cu", "1d", 0.5, 0.5, 0.5]]}}, "values": {"formation_energy_eV_per_atom": -0.402, "energy_above_hull_meV_per_atom": 0, "cohesive_energy_eV_per_atom": 4.62, "band_gap_eV": 0.0, "states_at_fermi_level_per_eV_per_atom": 0.68, "unenhanced_sommerfeld_coefficient_mJ_per_K2_per_mol_of_atoms": 1.6, "density_g_per_cm3": 5.45, "volume_Å3_per_atom": 16.03, "magnetic_order": "none", "dimensions_of_bonding": 3, "is_polar": false, "nearest_neighbours_Å": {"Sc–Ni": 2.73, "Sc–Cu": 2.8}, "neighbours": {"Sc1": "8 Ni at 2.73 Å and 6 Sc (2 at 3.12 and 4 at 3.17 Å)", "Sc2": "4 Ni at 2.73 Å, 4 Cu at 2.80 Å and 6 Sc (1 at 3.12, 4 at 3.17 and 1 at 3.35 Å)", "Ni": "8 Sc at 2.73 Å, 5 Ni (1 at 3.11 and 4 at 3.17 Å) and 1 Cu at 3.23 Å", "Cu": "8 Sc at 2.80 Å, 4 Cu at 3.17 Å and 2 Ni at 3.23 Å"}, "lowest_mixture_of_other_formulas": [{"formula": "Sc4Ni3Cu", "space_group": "P4/mmm", "share_of_atoms": 0.889, "formation_energy_eV_per_atom": -0.418, "structure_is_from": "Alexandria"}, {"formula": "ScCu", "space_group": "Pm-3m", "share_of_atoms": 0.111, "formation_energy_eV_per_atom": -0.27, "structure_is_from": "the Materials Project"}], "energy_above_that_mixture_meV_per_atom": -1}, "notes_on_the_results": {"notes": ["The relaxed crystal is itself among the listed phases, one from Alexandria.", "No lower state came from starting with parallel or opposed spins."]}, "run_times": {"relaxation_and_ground_state": ["The learned potential PET-OMat, first guess at the structure, which DFT may not use (6 atoms): 10 s on 4 vCPUs (Intel Xeon).", "r²SCAN single point, 13 runs: from 8 s (6 atoms, 324 k-points, light settings) to 32 s (12 atoms, 200 k-points, spin-polarised, light settings) on 4 vCPUs (AMD EPYC), summing to 3.4 min.", "r²SCAN relaxation (6 atoms, 392 k-points, 5 steps): 19 s on 4 vCPUs (AMD EPYC).", "r²SCAN relaxation (6 atoms, 968 k-points, 4 steps): 8 s on 16 vCPUs (AMD EPYC).", "r²SCAN single point with band energies (6 atoms, 432 k-points, bands at 234 k-points): 21 s on 4 vCPUs (AMD EPYC).", "Together these used 19 vCPU-minutes."]}}